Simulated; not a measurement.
{"formula": "Ra2Y(BO3)2Cl", "space_group": "P2_1/m", "property": "electric field gradients and quadrupole couplings", "method": {"name": "r²SCAN", "program": "dft", "known_error": "In our tests on 74 crystals, 83 quadrupole couplings of various elements lay typically 10% from the measured ones, and within 25% four times in five, though small ones can be far off."}, "notes": ["The gradients are for atoms at rest. Vzz is the tensor's principal value of largest size. A coupling is the size of eQVzz/h, for the isotope's tabulated quadrupole moment Q (Stone, IAEA, INDC(NDS)-0833, 2021). A site's number counts its element's sites in the structure's order.", "We haven't compared a gradient at Ra1 and Ra2 with measurement, so the known error doesn't cover it.", "The values leave out spin–orbit coupling.", "The remaining notes are on the crystal's structure and ground state.", "Nearly all the compounds of Ra from which the hull is built are copies of like elements' compounds, so a missing competing phase is likelier than usual.", "The gap in r²SCAN is typically 20 to 30% too narrow, by our tests."], "caution": "Some of these results are doubtful; see the notes after them.", "values": {"sites": {"Ra1": {"Vzz_1e21_V_per_m2": 29.3, "asymmetry": 0.85}, "Ra2": {"Vzz_1e21_V_per_m2": -24.7, "asymmetry": 0.81}, "Y": {"Vzz_1e21_V_per_m2": 3.24, "asymmetry": 0.14}, "B1": {"Vzz_1e21_V_per_m2": 2.65, "asymmetry": 0.12, "isotope": "11B", "quadrupole_coupling_size_MHz": 2.6, "highest_NQR_line_MHz": 1.31}, "B2": {"Vzz_1e21_V_per_m2": 2.61, "asymmetry": 0.17, "isotope": "11B", "quadrupole_coupling_size_MHz": 2.57, "highest_NQR_line_MHz": 1.29}, "O1": {"Vzz_1e21_V_per_m2": -5.55, "asymmetry": 0.66, "isotope": "17O", "quadrupole_coupling_size_MHz": 3.44, "highest_NQR_line_MHz": 0.963}, "O2": {"Vzz_1e21_V_per_m2": -6.06, "asymmetry": 0.66, "isotope": "17O", "quadrupole_coupling_size_MHz": 3.75, "highest_NQR_line_MHz": 1.05}, "O3": {"Vzz_1e21_V_per_m2": -5.3, "asymmetry": 0.87, "isotope": "17O", "quadrupole_coupling_size_MHz": 3.28, "highest_NQR_line_MHz": 0.886}, "O4": {"Vzz_1e21_V_per_m2": -5.11, "asymmetry": 0.82, "isotope": "17O", "quadrupole_coupling_size_MHz": 3.16, "highest_NQR_line_MHz": 0.862}, "Cl": {"Vzz_1e21_V_per_m2": -1.24, "asymmetry": 0.82, "Vzz_axis": "towards a neighbouring O", "isotope": "35Cl", "quadrupole_coupling_size_MHz": 2.44, "highest_NQR_line_MHz": 1.35}}}, "structure": {"cell": {"a": 6.497, "b": 5.352, "c": 11.642, "beta": 96.32}, "sites": [["Ra", "2e", 0.0942, 0.25, 0.2041], ["Ra", "2e", 0.3439, 0.25, 0.5779], ["Y", "2e", 0.3487, 0.25, 0.915], ["B", "2e", 0.6228, 0.25, 0.2697], ["B", "2e", 0.7909, 0.25, 0.931], ["O", "2e", 0.4858, 0.25, 0.3517], ["O", "2e", 0.9908, 0.25, 0.9075], ["O", "4f", 0.2986, 0.5284, 0.7687], ["O", "4f", 0.3228, 0.5327, 0.0605], ["Cl", "2e", 0.8519, 0.25, 0.5898]], "relaxed_in": "r²SCAN", "starting_structure": "a guess, made by putting other elements into another crystal's structure, with its cell estimated from like compounds, by learned potentials and a fit to DFT's volumes"}, "ground_state": {"method": "r²SCAN", "program": "dft", "energy_above_hull_meV_per_atom": 0, "magnetic_order": "none"}, "notes_on_the_results": {"notes": ["By Löwdin's projections, Cl's p orbital along the axis of Vzz holds 1.83 electrons, and the two across it 1.82 each on average. These counts move charge from anions to cations, so they compare only between sites with like neighbours, and to about 0.03 electron. In our tests an imbalance of under 0.2 electron followed the gradient poorly.", "Where the asymmetry is near 1, Vzz's sign and axis say little."]}, "run_times": {"this_property": ["r²SCAN single point with electric field gradients (24 atoms, 108 k-points): 14 s on 16 vCPUs (Intel Xeon).", "r²SCAN single point (24 atoms, 108 k-points): 18 s on 16 vCPUs (Intel Xeon).", "Together these used 8.5 vCPU-minutes."]}}